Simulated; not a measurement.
{"series": "Ions by the loss of PMe3 from MoClₙ(PMe3), in the gas", "what_changes": "the number of Cl ligands, n", "about": "These values are gathered from the members' own records, and the series may have further members that aren't given here. A pair of members is compared in the methods that have both. The methods disagree on it if two put it in opposite orders, each by more than any stated margin, and it's otherwise too close to tell if one is within that margin. Signs are counted likewise. A percentage is null where the mean size is within the margin. Agreement between methods doesn't show that they're right.", "quantities": [{"quantity": "the threshold at 0 K of dissociative ionisation, in eV", "methods_and_checks": ["A threshold is the least energy that an electron has to bring for the parts at rest, with no barrier or resonance calculated, and a negative one means that the step gives out energy. Single points in PySCF, in a triple-zeta basis with diffuse functions (quadruple zeta for CCSD(T)), on ωB97X-D3(BJ) structures, with a shared spin–orbit shift and, unless the value is vertical, zero-point energy. A member may never have been made. Each ion has the lowest form that any start reached. Other isomers weren't searched for, and may lie lower. The check that follows covers only the members that are marked as within it. On 16 measured thresholds of dissociative ionisation (of halomethanes, three hydrides and three carbonyls), ωB97M-V is off by a mean of 0.25 eV (2.1%), which passes the limit of 3% that was set beforehand, as do its trends."], "members": [{"member": "e⁻ + Mo(PMe3) → Mo⁺ + PMe3 + 2 e⁻", "note": "The quintet of Mo(PMe3) lies too close to its septet to be sure of its spin.", "ωB97M-V": 7.3, "PBE0-D3(BJ)": 7.7, "r²SCAN-D4": 7.93, "B2GP-PLYP-D3(BJ)": 7.51, "CCSD(T)": 7.51}, {"member": "e⁻ + MoCl(PMe3) → MoCl⁺ + PMe3 + 2 e⁻", "ωB97M-V": 9.59, "PBE0-D3(BJ)": 9.89, "r²SCAN-D4": 10.01, "B2GP-PLYP-D3(BJ)": 9.82, "CCSD(T)": 9.86}, {"member": "e⁻ + MoCl2(PMe3) → MoCl2⁺ + PMe3 + 2 e⁻", "ωB97M-V": 10.47, "PBE0-D3(BJ)": 10.54, "r²SCAN-D4": 10.32, "B2GP-PLYP-D3(BJ)": 10.49, "CCSD(T)": 10.43}, {"member": "e⁻ + MoCl3(PMe3) → MoCl3⁺ + PMe3 + 2 e⁻", "note": "The doublet of MoCl3(PMe3) lies too close to its quartet to be sure of its spin.", "ωB97M-V": 10.55, "PBE0-D3(BJ)": 10.54, "r²SCAN-D4": 10.29, "B2GP-PLYP-D3(BJ)": 10.48}, {"member": "e⁻ + MoCl4(PMe3) → MoCl4⁺ + PMe3 + 2 e⁻", "ωB97M-V": 10.41, "PBE0-D3(BJ)": 10.33, "r²SCAN-D4": 10.0, "B2GP-PLYP-D3(BJ)": 10.21}], "agreement": {"margin": 0.05, "all methods": {"on_each_member's_sign": {"agree": 5, "disagree": 0}, "on_each_pair's_order": {"agree": 8, "disagree": 0, "too_close_to_tell": 2}}, "PBE0-D3(BJ) against ωB97M-V": {"on_each_member's_sign": {"agree": 5, "disagree": 0}, "on_each_pair's_order": {"agree": 9, "disagree": 0, "too_close_to_tell": 1}, "mean_difference": 0.136, "mean_absolute_difference_as_percent_of_the_mean_size": 1.8, "mean_absolute_difference_in_changes_between_members_as_percent_of_their_mean_size": 17.2}, "r²SCAN-D4 against ωB97M-V": {"on_each_member's_sign": {"agree": 5, "disagree": 0}, "on_each_pair's_order": {"agree": 8, "disagree": 0, "too_close_to_tell": 2}, "mean_difference": 0.046, "mean_absolute_difference_as_percent_of_the_mean_size": 3.9, "mean_absolute_difference_in_changes_between_members_as_percent_of_their_mean_size": 37.4}, "B2GP-PLYP-D3(BJ) against ωB97M-V": {"on_each_member's_sign": {"agree": 5, "disagree": 0}, "on_each_pair's_order": {"agree": 9, "disagree": 0, "too_close_to_tell": 1}, "mean_difference": 0.038, "mean_absolute_difference_as_percent_of_the_mean_size": 1.5, "mean_absolute_difference_in_changes_between_members_as_percent_of_their_mean_size": 15.4}, "CCSD(T) against ωB97M-V": {"on_each_member's_sign": {"agree": 3, "disagree": 0}, "on_each_pair's_order": {"agree": 3, "disagree": 0}, "mean_difference": 0.147, "mean_absolute_difference_as_percent_of_the_mean_size": 1.9, "mean_absolute_difference_in_changes_between_members_as_percent_of_their_mean_size": 9.8}}}, {"quantity": "the threshold at 0 K of dissociative attachment, with the electron on what remains, in eV", "methods_and_checks": ["A threshold is the least energy that an electron has to bring for the parts at rest, with no barrier or resonance calculated, and a negative one means that the step gives out energy. Single points in PySCF, in a triple-zeta basis with diffuse functions (quadruple zeta for CCSD(T)), on ωB97X-D3(BJ) structures, with a shared spin–orbit shift and, unless the value is vertical, zero-point energy. A member may never have been made. Each ion has the lowest form that any start reached. Other isomers weren't searched for, and may lie lower. Thresholds of attachment aren't checked against measurements."], "members": [{"member": "e⁻ + Mo(PMe3) → Mo⁻ + PMe3", "note": "The quintet of Mo(PMe3) lies too close to its septet to be sure of its spin.", "ωB97M-V": -0.23, "PBE0-D3(BJ)": 0.16, "r²SCAN-D4": 0.13, "B2GP-PLYP-D3(BJ)": -0.03, "CCSD(T)": -0.27}, {"member": "e⁻ + MoCl(PMe3) → MoCl⁻ + PMe3", "note": "The quintet of MoCl⁻ lies too close to its septet to be sure of its spin.", "ωB97M-V": 0.47, "PBE0-D3(BJ)": 0.61, "r²SCAN-D4": 0.53, "B2GP-PLYP-D3(BJ)": 0.71, "CCSD(T)": 0.49}, {"member": "e⁻ + MoCl2(PMe3) → MoCl2⁻ + PMe3", "ωB97M-V": -0.57, "PBE0-D3(BJ)": -0.48, "r²SCAN-D4": -0.54, "B2GP-PLYP-D3(BJ)": -0.43, "CCSD(T)": -0.64}, {"member": "e⁻ + MoCl3(PMe3) → MoCl3⁻ + PMe3", "note": "The doublet of MoCl3(PMe3) lies too close to its quartet to be sure of its spin.", "ωB97M-V": -1.07, "PBE0-D3(BJ)": -0.83, "r²SCAN-D4": -0.79, "B2GP-PLYP-D3(BJ)": -0.78}, {"member": "e⁻ + MoCl4(PMe3) → MoCl4⁻ + PMe3", "note": "ωB97M-V lies 0.33 eV outside the other functionals' range for this value, so the main value is unsure. In smaller compounds of transition metals where it did so, CCSD(T) usually lay towards the others.", "ωB97M-V": -1.49, "PBE0-D3(BJ)": -1.17, "r²SCAN-D4": -1.12, "B2GP-PLYP-D3(BJ)": -1.06}], "agreement": {"margin": 0.05, "all methods": {"on_each_member's_sign": {"agree": 4, "disagree": 1}, "on_each_pair's_order": {"agree": 10, "disagree": 0}}, "PBE0-D3(BJ) against ωB97M-V": {"on_each_member's_sign": {"agree": 4, "disagree": 1}, "on_each_pair's_order": {"agree": 10, "disagree": 0}, "mean_difference": 0.236, "mean_absolute_difference_as_percent_of_the_mean_size": 30.8, "mean_absolute_difference_in_changes_between_members_as_percent_of_their_mean_size": 16.4}, "r²SCAN-D4 against ωB97M-V": {"on_each_member's_sign": {"agree": 4, "disagree": 1}, "on_each_pair's_order": {"agree": 10, "disagree": 0}, "mean_difference": 0.22, "mean_absolute_difference_as_percent_of_the_mean_size": 28.7, "mean_absolute_difference_in_changes_between_members_as_percent_of_their_mean_size": 20.6}, "B2GP-PLYP-D3(BJ) against ωB97M-V": {"on_each_member's_sign": {"agree": 4, "disagree": 0, "too_close_to_tell": 1}, "on_each_pair's_order": {"agree": 10, "disagree": 0}, "mean_difference": 0.26, "mean_absolute_difference_as_percent_of_the_mean_size": 33.9, "mean_absolute_difference_in_changes_between_members_as_percent_of_their_mean_size": 14.1}, "CCSD(T) against ωB97M-V": {"on_each_member's_sign": {"agree": 3, "disagree": 0}, "on_each_pair's_order": {"agree": 3, "disagree": 0}, "mean_difference": -0.03, "mean_absolute_difference_as_percent_of_the_mean_size": 10.2, "mean_absolute_difference_in_changes_between_members_as_percent_of_their_mean_size": 8.7}}}]}